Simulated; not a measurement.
{"formula": "ScMg2Ag8", "space_group": "C2/m", "property": "plasma frequency and Fermi velocity", "method": {"name": "r²SCAN", "program": "The DFT code and BoltzTraP2 26.3.1", "known_error": "In our tests on 28 metals, its plasma frequencies missed the measured ones by 13% in the median and were mostly too high, most of all in the magnets Fe and FeSn, at 1.7 and 2.6 times the measured."}, "notes": ["BoltzTraP2 interpolated the bands from 2471 irreducible k-points. The sums over the Fermi surface are at 300 K, without spin–orbit coupling. The plasma frequency is Drude's, unscreened. All electrons are taken to have one mean free path λ, which isn't calculated. Correlations that make electrons heavier are left out."], "structure": {"cell": {"a": 14.823, "b": 4.131, "c": 6.639, "beta": 106.43}, "sites": [["Sc", "2a", 0, 0, 0], ["Mg", "4i", 0.2757, 0, 0.3499], ["Ag", "4i", 0.0946, 0, 0.4576], ["Ag", "4i", 0.1809, 0, 0.9094], ["Ag", "4i", 0.3611, 0, 0.8103], ["Ag", "4i", 0.4568, 0, 0.2741]], "relaxed_in": "r²SCAN", "starting_structure": "a calculated one from the Alexandria database"}, "values": {"plasma_frequency_eV": 4.97, "rms_fermi_velocity_1e5_m_per_s": 7.5, "resistivity_times_mean_free_path_1e-16_ohm_m2": 15.5, "lowest_plasma_frequency_eV": 4.52, "highest_plasma_frequency_eV": 5.18, "resistivity_times_mean_free_path_along_best_axis_1e-16_ohm_m2": 14.2, "resistivity_times_mean_free_path_along_worst_axis_1e-16_ohm_m2": 18.3}, "ground_state": {"method": "r²SCAN", "program": "dft", "energy_above_hull_meV_per_atom": 24, "magnetic_order": "none"}, "notes_on_the_results": {"notes": ["The plasma frequency is 4.52 eV at 16° from a and 5.18 across that direction, with a root mean square of 4.97. On their own k-mesh, these sums have 0.30 states per eV and atom at the Fermi level.", "The resistivity times λ is 14.2 × 10⁻¹⁶ Ω m² along b, 14.5 at 16° from the normal to the ab plane and 18.3 at 16° from a, with a harmonic mean of 15.5."]}, "run_times": {"this_property": ["r²SCAN single point with band energies, 9 runs (11 atoms, 240 k-points): from 13 s (bands at 121 k-points) to 33 s (bands at 320 k-points) on 16 vCPUs (AMD EPYC), summing to 3.9 min.", "BoltzTraP2, band interpolation and Boltzmann transport, 4 runs (11 atoms, 5 bands): from 5 s (121 irreducible k-points) to 29 s (2,471 irreducible k-points) on 4 vCPUs (AMD EPYC), summing to 49 s.", "Together these used 66 vCPU-minutes."]}}